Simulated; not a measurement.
{"series": "Decomposition of MoCp(CO)2(L) in the gas", "what_changes": "the ligand L", "about": "These values are gathered from the members' own records, and the series may have further members that aren't given here. A pair of members is compared in the methods that have both. The methods disagree on it if two put it in opposite orders, each by more than any stated margin, and it's otherwise too close to tell if one is within that margin. Signs are counted likewise. A percentage is null where the mean size is within the margin. Agreement between methods doesn't show that they're right.", "quantities": [{"quantity": "log10 of the forward rate per second of the first step of decomposition, or of a ceiling on it, at 300 °C", "methods_and_checks": ["Single points in Gaussian bases in the DFT code, on PBE0-D3(BJ) structures, for the single steps that a search with the learned potential OrbMol-v2 found likeliest. Saddles have transition-state theory's rates, and bonds that break without one a ceiling, from rejoining at every collision. The rates are for 10 Pa of the vapour in 100 Pa of N2, and are forward ones alone, so less is lost where the products rejoin. Surfaces, chains and routes of several steps aren't counted, and can be far faster. Against 5 measured rates of silanes' and aluminium alkyls' eliminations at high pressure, the rates were off by a mean factor of 18.1 in ωB97M-V, 19.8 in PBE0-D3(BJ) and 86.0 in r²SCAN-D4. As free-energy barriers, in ωB97M-V, 8 differences between them of over 0.2 eV (0.68 on average) were 29% off, and 100% had the right sign. So ωB97M-V missed our pass mark (tenfold, with differences under 50% off and 85% right in sign). No transition metal's rate was checked, nor the slowing at low pressure."], "members": [{"member": "Mo(CH2CHCH2)Cp(CO)2", "note": "In ωB97M-V at 300 °C the fastest is Mo(CH2CHCH2)Cp(CO)2 → Mo(CH2CHCH2)Cp(CO) + CO, which has only a ceiling. It's for single molecules, with no oligomer counted. Its own record has doubts.", "ωB97M-V": 1.5, "PBE0-D3(BJ)": -1.7, "r²SCAN-D4": -2.4, "ωB97M(2)": -0.2, "CCSD(T)": 0.4}, {"member": "MoCp(CO)2(NO)", "note": "In ωB97M-V at 300 °C the fastest is MoCp(CO)2(NO) → MoCp(CO)(NO) + CO, which has only a ceiling. It's for single molecules, with no oligomer counted. Its own record has doubts.", "ωB97M-V": 0.0, "PBE0-D3(BJ)": -2.7, "r²SCAN-D4": -3.5, "ωB97M(2)": -1.0, "CCSD(T)": -0.5}], "agreement": {"margin": 0.5, "all methods": {"on_each_member's_sign": {"agree": 0, "disagree": 1, "too_close_to_tell": 1}, "on_each_pair's_order": {"agree": 1, "disagree": 0}}, "PBE0-D3(BJ) against ωB97M-V": {"on_each_member's_sign": {"agree": 0, "disagree": 1, "too_close_to_tell": 1}, "on_each_pair's_order": {"agree": 1, "disagree": 0}, "mean_difference": -2.95, "mean_absolute_difference_as_percent_of_the_mean_size": 393.3, "mean_absolute_difference_in_changes_between_members_as_percent_of_their_mean_size": 33.3}, "r²SCAN-D4 against ωB97M-V": {"on_each_member's_sign": {"agree": 0, "disagree": 1, "too_close_to_tell": 1}, "on_each_pair's_order": {"agree": 1, "disagree": 0}, "mean_difference": -3.7, "mean_absolute_difference_as_percent_of_the_mean_size": 493.3, "mean_absolute_difference_in_changes_between_members_as_percent_of_their_mean_size": 26.7}, "ωB97M(2) against ωB97M-V": {"on_each_member's_sign": {"agree": 0, "disagree": 0, "too_close_to_tell": 2}, "on_each_pair's_order": {"agree": 1, "disagree": 0}, "mean_difference": -1.35, "mean_absolute_difference_as_percent_of_the_mean_size": 180.0, "mean_absolute_difference_in_changes_between_members_as_percent_of_their_mean_size": 46.7}, "CCSD(T) against ωB97M-V": {"on_each_member's_sign": {"agree": 0, "disagree": 0, "too_close_to_tell": 2}, "on_each_pair's_order": {"agree": 1, "disagree": 0}, "mean_difference": -0.8, "mean_absolute_difference_as_percent_of_the_mean_size": 106.7, "mean_absolute_difference_in_changes_between_members_as_percent_of_their_mean_size": 40.0}}}]}